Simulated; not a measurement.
{"title": "Condensation, on hydroxylated α-Al₂O₃(0001), with 15.3 bridging OH per nm²: first GeCl₄ binds at O–H and loses Cl as HCl; then H₂O replaces the grafted group's Cl with OH, releasing HCl (three times); and in this step the grafted group loses OH as H₂O to another O–H", "sort": "condensation", "process": "Steps of this sort occur in a film's cross-linking during atomic layer deposition. These molecules and this surface are one of many combinations that were calculated for comparison, and need not be a working process.", "equation": "O–H* + O–Ge(OH)₃* → (O)₂Ge(OH)₂* + H₂O", "notation": "A star marks what is bound to the surface. The atoms before a grafted atom count the surface's hydrogens that its ligands have taken, and it may be bonded to more.", "surface": "hydroxylated α-Al₂O₃(0001), with 15.3 bridging OH per nm², carrying the product of O–H* + GeCl₄ → O–GeCl₃* + HCl, and then of O–GeCl₃* + H₂O → O–GeCl₂(OH)* + HCl, and then of O–GeCl₂(OH)* + H₂O → O–GeCl(OH)₂* + HCl, and then of O–GeCl(OH)₂* + H₂O → O–Ge(OH)₃* + HCl. Its Ge atom is bonded to one O of the face's own", "molecules": ["GeCl₄, germanium tetrachloride", "H₂O, water"], "series": [{"series": "on several surfaces: first GeCl₄ binds at X–H and loses Cl as HCl; then H₂O replaces the grafted group's Cl with OH, releasing HCl (three times); and in this step the grafted group loses OH as H₂O to another X–H", "what_changes": "the surface", "here": "hydroxylated α-Al₂O₃(0001), with 15.3 bridging OH per nm²"}, {"series": "on hydroxylated α-Al₂O₃(0001), with 15.3 bridging OH per nm²: first MCl₄ binds at O–H and loses Cl as HCl; then H₂O replaces the grafted group's Cl with OH, releasing HCl (three times); and in this step the grafted group loses OH as H₂O to another O–H", "what_changes": "the central atom M", "here": "Ge"}], "method": {"slab": "The slab was cut from the bulk crystal, with 4 Al–O₃–Al layers, of which the lowest is held. Each outer Al was replaced by three H. Its back is bare and relaxed. The cell has r²SCAN+rVV10's own lattice constants. For this record DFT relaxed all but the 35 held atoms of the slab's 160 (Al₄₉GeH₂₃O₈₇), in a periodic cell of 12.58 by 12.58 Å at 120° (1.37 nm²) that is 22.5 Å high. Any DFT that went into making the slab beforehand, as for its lattice constants, was done in our DFT code, another plane-wave PAW code.", "dft": "Plane-wave PAW DFT in VASP 6.6.1, with a cutoff of 500 eV, the Γ point alone, Gaussian smearing of 0.01 eV and a dipole correction. Each gas is one molecule in a box, at the same cutoff. The PAW datasets are VASP's Al, Ge_d, H_GW and O_GW_new, whose projectors are applied in real space on slabs. Structures were converged on r²SCAN+rVV10's own forces, to 0.03 eV/Å unless a doubt says otherwise, by our optimiser, in which a learned potential only chooses the next point. Each energy is then a single point from a fresh start, with its total moment held at a whole number. Where a closed shell on a slab had orbitals that polarise easily, or a narrow gap, a start with opposed moments was tried too, and a triplet if that won, if the gap was narrow or, in r²SCAN+rVV10, if one atom had filled and empty levels close together. A molecule with a small gap was tried at other total moments. Other methods began from r²SCAN+rVV10's moments, and on a slab kept an open shell's total. The lowest state is given, and that search can miss a lower one. The values in HSE06-D3(BJ), rev-vdW-DF2 and RPBE are such single points on r²SCAN+rVV10's structures, and not those methods' own minima or saddles. RPBE has no dispersion term, so can put a state that dispersion binds, as it does a large adsorbed molecule, far too high. Short launches in RPBE start each run, seed its spins, and print the charges of r²SCAN+rVV10's orbitals, which they then hold still. Their energies and forces, of which VASP can warn, aren't used.", "search": "Paths were searched with the potential PET-MAD (PET-MAD-S 1.6, learned from r²SCAN without spin), with D3(BJ) added. From 27 choices of reacting atoms it relaxed 224 poses with the bonds half made, tried to climb from 34 of them to saddles, and drove the bonds from 20 other starts, and found 43 paths, repeats included. The choices were of these sorts: at an OH bonded to two Al, with that group's own hydrogen; at an OH bonded to two Al, with the proton of a neighbour, an OH bonded to two Al. A second learned potential made 184 further searches for saddles. The path that is given began as the second potential's proposal. 9 of the lowest paths were then tried in DFT. The record gives one that runs downhill from the gas if there is one, and otherwise the lowest, preferring those without side reactions. Each saddle has a negative curvature in DFT, and was followed down on both sides. A lower path, or another reaction altogether, may exist.", "zero_point_terms": "They are harmonic, from the vibrations of 16 atoms at and around the reacting bonds, with all the others held. Each is for r²SCAN+rVV10's own states, and needn't suit a method whose value is between others. DFT's are from central differences of 0.03 Å, which soften the turning of an X–H, so that a free H₂'s or HF's reads up to about 200i cm⁻¹. "}, "known_errors": ["This sort of step hasn't been checked against measurements. Where 17 of our saddles' energies from the gas were set against experiments, mostly for small molecules on silicon and metals, r²SCAN+rVV10 was off by 0.38 eV on average (70% of their mean size), and too low in 16. On the same structures the error was 0.30 eV (55%) in rev-vdW-DF2, 0.28 eV (51%) in RPBE. These checks, and any counts of repeated searches, are from calculations in our DFT code, another code. On our DFT code's structures for 81 cases, VASP's barriers and energies differed from that code's by a mean 0.016 eV in r²SCAN+rVV10 (1.4% of their mean size), by 0.009 eV or less in HSE06-D3(BJ) and RPBE (under 1%), and by 0.031 eV in rev-vdW-DF2 (3%). In the 38 quickest of 64 cases that were repeated whole, r²SCAN+rVV10's values differed by a median 0.013 eV (1%). But three of those searches ended with another path or site, and had values up to fourfold, or 1.5 eV, apart.", "In 97 random steps of this kind, searched with one potential, a second search with twice the tries found a path more than 0.1 eV lower, or one with no barrier, in 16, where barriers averaged 0.9 eV. Three slower ones hadn't ended, and neither search can find a mechanism that wasn't among its routes.", "In our DFT code, a finer k-mesh moved barriers and reaction energies by under 0.01 eV on average (under 1%), and by 0.17 eV at most.", "Energies are electronic ones, extrapolated to no smearing, with no zero-point, thermal or entropy terms and no spin–orbit coupling. They hold for this slab and coverage, and the slab's size wasn't varied for this case."], "doubts": ["Some of these results are doubtful; see the notes after them."], "reacting_bonds": {"site_and_mechanism": "at an OH bonded to two Al, with the proton of a neighbour, an OH bonded to two Al", "bonds_to_form": ["H136–O158", "Ge151–O128"], "bonds_to_break": ["O116–H136", "Ge151–O158"]}, "outcome": "Two saddles were found on the path. The path's largest rise is from the surface before the step to the products apart.", "values": [{"quantity": "barrier", "definition": "The energy of saddle 1 less that of the surface before the step. It's the path's largest rise from a minimum to a later saddle.", "eV": {"r²SCAN+rVV10": 0.77, "HSE06-D3(BJ)": 0.88, "rev-vdW-DF2": 0.71, "RPBE": 0.9}, "agreement": "The slab's 3 methods with dispersion span 0.17 eV, or 22% of r²SCAN+rVV10's value.", "zero_point_term_to_add_eV": {"r²SCAN+rVV10": -0.1}}, {"quantity": "reverse barrier", "definition": "The energy of saddle 1 less that of intermediate 2. It's the largest such rise on the way back from the path's end. In RPBE, another of the path's saddles or minima gives a larger value, which is the one given.", "eV": {"r²SCAN+rVV10": 0.35, "HSE06-D3(BJ)": 0.38, "rev-vdW-DF2": 0.28, "RPBE": 0.45}, "agreement": "The slab's 3 methods with dispersion span 0.10 eV, or 29% of r²SCAN+rVV10's value.", "zero_point_term_to_add_eV": {"r²SCAN+rVV10": -0.13}}, {"quantity": "largest rise", "definition": "Each method's own largest rise from one state to a later one, between the reactants and the products, among the states that it calculated. In r²SCAN+rVV10 it's from the surface before the step to the products apart.", "eV": {"r²SCAN+rVV10": 1.28, "HSE06-D3(BJ)": 1.18, "rev-vdW-DF2": 1.16, "RPBE": 0.9}, "agreement": "The slab's 3 methods with dispersion span 0.12 eV, or 9% of r²SCAN+rVV10's value.", "zero_point_term_to_add_eV": {"r²SCAN+rVV10": -0.13}}, {"quantity": "reaction energy", "definition": "The energy of the products apart less that of the surface before the step. It's negative where the step releases energy. The surface after was relaxed from this path's end, and may not be in its lowest form.", "eV": {"r²SCAN+rVV10": 1.28, "HSE06-D3(BJ)": 1.18, "rev-vdW-DF2": 1.16, "RPBE": 0.7}, "agreement": "The slab's 3 methods with dispersion agree on the sign, and span 0.12 eV, or 9% of r²SCAN+rVV10's value. RPBE, without dispersion, has the same sign as r²SCAN+rVV10.", "zero_point_term_to_add_eV": {"r²SCAN+rVV10": -0.13}}, {"quantity": "reaction energy to the lowest product found", "definition": "The same equation's energy, to the lowest product of a separate search over sites and conformers, which a learned potential proposed and DFT relaxed. No path to that product was calculated. This case's series take this value. Its route or site, before it relaxed: with the Ge set on two O of the face's, in a search over the places beside its anchor. In it O133 is bonded to Ge151, Al107 and Al105; Ge151 is bonded to O133, O114, O152, O158 and O122.", "eV": {"r²SCAN+rVV10": 0.79, "HSE06-D3(BJ)": 0.76, "rev-vdW-DF2": 0.72, "RPBE": 0.47}, "agreement": "The slab's 3 methods with dispersion agree on the sign, and span 0.07 eV, or 9% of r²SCAN+rVV10's value. RPBE, without dispersion, has the same sign as r²SCAN+rVV10."}, {"quantity": "reaction energy before anything leaves", "definition": "The energy of the path's end less that of the surface before the step.", "eV": {"r²SCAN+rVV10": 0.61, "HSE06-D3(BJ)": 0.56, "rev-vdW-DF2": 0.55, "RPBE": 0.45}, "agreement": "The slab's 3 methods with dispersion agree on the sign, and span 0.06 eV, or 10% of r²SCAN+rVV10's value. RPBE, without dispersion, has the same sign as r²SCAN+rVV10.", "zero_point_term_to_add_eV": {"r²SCAN+rVV10": -0.02}}, {"quantity": "desorption energy of what leaves", "definition": "The energy of the products apart less that of the path's end. It includes the surface's relaxation afterwards, and no barrier to it was searched for.", "eV": {"r²SCAN+rVV10": 0.67, "HSE06-D3(BJ)": 0.62, "rev-vdW-DF2": 0.61, "RPBE": 0.26}, "agreement": "The slab's 3 methods with dispersion agree on the sign, and span 0.06 eV, or 9% of r²SCAN+rVV10's value. RPBE, without dispersion, has the same sign as r²SCAN+rVV10.", "zero_point_term_to_add_eV": {"r²SCAN+rVV10": -0.11}}], "rate_constants": {"about": "log₁₀ of rates in s⁻¹ over one saddle at one site, by harmonic transition-state theory. Each takes its method's energies, and r²SCAN+rVV10's quantum vibrations of the atoms that the zero-point terms cover, with those under 50 cm⁻¹ raised to that. The spread is that of the methods with dispersion. It isn't the whole error, since tunnelling, other paths, anharmonic motion and the other atoms' entropy are left out. None is given where a barrier is too low for the theory, or from a molecule that the method binds by under 3kT. They haven't been checked against measurements, and aren't rates of growth or etching.", "tables": [{"of": "From the surface before the step over saddle 1. The products lie above this saddle, so the whole step can be far slower.", "rates": [{"celsius": 100, "log10_per_second": {"r²SCAN+rVV10": 2.9, "HSE06-D3(BJ)": 1.4, "rev-vdW-DF2": 3.8, "RPBE": 1.2}, "spread_in_decades": 2.4}, {"celsius": 200, "log10_per_second": {"r²SCAN+rVV10": 4.8, "HSE06-D3(BJ)": 3.6, "rev-vdW-DF2": 5.5, "RPBE": 3.5}, "spread_in_decades": 1.9}, {"celsius": 300, "log10_per_second": {"r²SCAN+rVV10": 6.1, "HSE06-D3(BJ)": 5.1, "rev-vdW-DF2": 6.7, "RPBE": 4.9}, "spread_in_decades": 1.6}, {"celsius": 400, "log10_per_second": {"r²SCAN+rVV10": 6.9, "HSE06-D3(BJ)": 6.1, "rev-vdW-DF2": 7.4, "RPBE": 6.0}, "spread_in_decades": 1.3}]}, {"of": "Backwards from intermediate 2 over saddle 1. The molecule can desorb instead, so this doesn't rank gases by how readily they react. In RPBE another saddle or minimum gives a larger rise, so there the step is probably slower.", "rates": [{"celsius": 100, "log10_per_second": {"r²SCAN+rVV10": 9.8, "HSE06-D3(BJ)": 9.4, "rev-vdW-DF2": 10.8, "RPBE": null}, "spread_in_decades": 1.4}, {"celsius": 200, "log10_per_second": {"r²SCAN+rVV10": 10.5, "HSE06-D3(BJ)": 10.1, "rev-vdW-DF2": 11.2, "RPBE": null}, "spread_in_decades": 1.1}, {"celsius": 300, "log10_per_second": {"r²SCAN+rVV10": 11.0, "HSE06-D3(BJ)": 10.7, "rev-vdW-DF2": 11.6, "RPBE": null}, "spread_in_decades": 0.9}, {"celsius": 400, "log10_per_second": {"r²SCAN+rVV10": 11.3, "HSE06-D3(BJ)": 11.0, "rev-vdW-DF2": 11.8, "RPBE": null}, "spread_in_decades": 0.8}]}]}, "notes": ["Where two minima follow each other on the path, the saddle between them wasn't located. They can differ in conformation or in bonding.", "HSE06-D3(BJ)'s exact exchange is on VASP's coarser grid (PRECFOCK = Fast). "], "states": {"about": "All of these are r²SCAN+rVV10's, unless a key names another method. An atom's number is its place in the cell, and a bonded neighbour is any atom within about 1.3 times the sum of the covalent radii, which at a saddle can be a mere contact. Energies count from the surface before the step, with any arriving gas far away. An imaginary wavenumber is from DFT's curvature along a direction that the optimiser's model gave, so its size is roughly a lower limit. Stiff vibrations are the harmonic ones above 1300 cm⁻¹, of the atoms around the reacting bonds alone. A slab's gap and edges are those of the whole thin slab at its k-points, surface states and underside included, so they aren't the material's own. Where a molecule has no bound empty level, its LUMO is a state of its box. The dipole is the whole cell's, and is positive where its positive end is on top. Bader's charges are from VASP's smooth valence density, in basins that critic2 found, and in tests lay up to 0.23 e from those of our DFT code (about 6% of Si's, and 10% of H's). ", "in_order": [{"state": "the surface before the step", "is": "a minimum", "energy_eV": 0.0, "lengths_Å": {"H136–O158": 5.23, "Ge151–O128": 3.09, "O116–H136": 0.96, "Ge151–O158": 1.78}, "stiff_vibrations_per_cm": [3382, 3711, 3723, 3789, 3795], "bonded_neighbours_Å": {"O116": "H136 0.96, Al112 1.86, Al102 2.01", "O128": "H153 0.97, Al109 1.82, Al100 1.95", "H136": "O116 0.96", "Ge151": "O114 1.75, O152 1.75, O155 1.78, O158 1.78", "O158": "H160 0.97, Ge151 1.78"}, "bader_charges_e": {"O116": -1.46, "O128": -1.5, "H136": 0.64, "Ge151": 2.45, "O158": -1.26}, "gap_eV": {"r²SCAN+rVV10": 5.02, "HSE06-D3(BJ)": 5.81}, "band_edges_from_the_vacuum_eV": {"r²SCAN+rVV10": {"highest_filled": -6.14, "lowest_empty": -1.12}, "HSE06-D3(BJ)": {"highest_filled": -6.91, "lowest_empty": -1.1}}, "dipole_e_Å": 0.41}, {"state": "the path's start", "is": "a minimum", "energy_eV": 0.02, "lengths_Å": {"H136–O158": 4.0, "Ge151–O128": 3.23, "O116–H136": 0.96, "Ge151–O158": 1.77}}, {"state": "intermediate 1", "is": "a minimum", "energy_eV": 0.39, "lengths_Å": {"H136–O158": 1.98, "Ge151–O128": 2.06, "O116–H136": 0.97, "Ge151–O158": 1.82}}, {"state": "saddle 1", "is": "a saddle", "energy_eV": 0.77, "lengths_Å": {"H136–O158": 1.75, "Ge151–O128": 1.88, "O116–H136": 0.99, "Ge151–O158": 1.86}, "angles_deg": {"O116–H136–O158": 137, "Ge151–O158–H136": 112, "O158–Ge151–O128": 86}, "imaginary_wavenumber_per_cm": 688, "stiff_vibrations_per_cm": [1438, 1735, 3276, 3716, 3790, 3795], "bonded_neighbours_Å": {"O116": "H136 0.99, H153 1.16, Al112 1.91, Al102 2.04", "O128": "Al109 1.83, Al100 2.04, Ge151 1.88", "H136": "O116 0.99", "Ge151": "O155 1.81, O152 1.83, O158 1.86, O114 1.87, O128 1.88", "O158": "H160 0.96, Ge151 1.86"}, "bader_charges_e": {"O116": -1.47, "O128": -1.47, "H136": 0.7, "Ge151": 2.5, "O158": -1.27}, "gap_eV": {"r²SCAN+rVV10": 5.22, "HSE06-D3(BJ)": 5.98}, "dipole_e_Å": 0.34, "other_bonds_since_the_reactants": "O116–H153 formed, and O128–H153 parted"}, {"state": "intermediate 2", "is": "a minimum", "energy_eV": 0.43, "lengths_Å": {"H136–O158": 1.02, "Ge151–O128": 1.78, "O116–H136": 1.59, "Ge151–O158": 2.09}, "stiff_vibrations_per_cm": [1640, 2789, 3567, 3673, 3753, 3794], "bonded_neighbours_Å": {"O116": "H153 0.98, Al112 1.84, Al102 1.96", "O128": "Ge151 1.78, Al109 1.80, Al100 1.95", "H136": "O158 1.02", "Ge151": "O128 1.78, O155 1.79, O152 1.82, O114 1.82, O158 2.09", "O158": "H160 0.97, H136 1.02, Ge151 2.09"}, "bader_charges_e": {"O116": -1.48, "O128": -1.48, "H136": 0.69, "Ge151": 2.49, "O158": -1.29}, "gap_eV": {"r²SCAN+rVV10": 4.96, "HSE06-D3(BJ)": 5.72}, "dipole_e_Å": 0.61, "other_bonds_since_the_reactants": "O116–H153 formed, and O128–H153 parted"}, {"state": "saddle 2", "is": "a saddle", "energy_eV": 0.72, "lengths_Å": {"H136–O158": 0.98, "Ge151–O128": 1.73, "O116–H136": 1.76, "Ge151–O158": 3.3}, "angles_deg": {"O116–H136–O158": 158, "Ge151–O158–H136": 86, "O158–Ge151–O128": 74}, "stiff_vibrations_per_cm": [1671, 3372, 3608, 3741, 3802, 3813], "bonded_neighbours_Å": {"O116": "H153 0.97, Al112 1.82, Al102 1.92", "O128": "Ge151 1.73, Al109 1.82, Al100 2.02", "H136": "O158 0.98", "Ge151": "O128 1.73, O114 1.76, O155 1.78, O152 1.79", "O158": "H160 0.96, H136 0.98"}, "bader_charges_e": {"O116": -1.5, "O128": -1.46, "H136": 0.66, "Ge151": 2.45, "O158": -1.32}, "gap_eV": {"r²SCAN+rVV10": 4.69, "HSE06-D3(BJ)": 5.54}, "dipole_e_Å": 0.59, "other_bonds_since_the_reactants": "O116–H153 formed, and O128–H153 parted"}, {"state": "the path's end", "is": "a minimum", "energy_eV": 0.61, "lengths_Å": {"H136–O158": 0.98, "Ge151–O128": 1.73, "O116–H136": 1.82, "Ge151–O158": 3.75}, "stiff_vibrations_per_cm": [1677, 3454, 3647, 3741, 3772, 3782], "bonded_neighbours_Å": {"O116": "H153 0.97, Al112 1.81, Al102 1.92", "O128": "Ge151 1.73, Al109 1.82, Al100 2.04", "H136": "O158 0.98", "Ge151": "O128 1.73, O114 1.75, O152 1.78, O155 1.80", "O158": "H160 0.97, H136 0.98"}, "bader_charges_e": {"O116": -1.5, "O128": -1.46, "H136": 0.67, "Ge151": 2.44, "O158": -1.32}, "gap_eV": {"r²SCAN+rVV10": 4.62, "HSE06-D3(BJ)": 5.47}, "dipole_e_Å": 0.61, "other_bonds_since_the_reactants": "O116–H153 formed, and O128–H153 parted"}, {"state": "the surface after the step", "is": "a minimum", "lengths_Å": {"Ge151–O128": 1.73}, "stiff_vibrations_per_cm": [3692, 3788, 3792], "bonded_neighbours_Å": {"O116": "H153 0.97, Al112 1.80, Al102 1.90", "O128": "Ge151 1.73, Al109 1.82, Al100 2.05", "Ge151": "O128 1.73, O114 1.75, O152 1.77, O155 1.80"}, "bader_charges_e": {"O116": -1.51, "O128": -1.47, "Ge151": 2.45}, "gap_eV": {"r²SCAN+rVV10": 4.65, "HSE06-D3(BJ)": 5.45}, "band_edges_from_the_vacuum_eV": {"r²SCAN+rVV10": {"highest_filled": -5.67, "lowest_empty": -1.03}, "HSE06-D3(BJ)": {"highest_filled": -6.44, "lowest_empty": -0.99}}, "dipole_e_Å": 0.76, "other_bonds_since_the_reactants": "O116–H153 formed, and O128–H153 parted"}, {"state": "the leaving gas", "is": "a molecule of H₂O", "lengths_Å": {"H136–O158": 0.96}, "stiff_vibrations_per_cm": [1636, 3779, 3883], "bonded_neighbours_Å": {"H136": "O158 0.96", "O158": "H136 0.96, H160 0.96"}, "bader_charges_e": {"H136": 0.62, "O158": -1.23}, "homo_lumo_gap_eV": {"r²SCAN+rVV10": 7.2, "HSE06-D3(BJ)": 7.96}}]}, "structures": {"about": "Positions in Å of the reacting groups and the atoms that hold them, with the vacuum along +z. The slab is periodic in its plane, so two bonded atoms may be printed a cell apart. The minima and saddles are r²SCAN+rVV10's.", "the path's start": "Al100 1.81 5.17 11.42; Al102 6.29 3.63 11.39; Al109 3.57 3.12 11.71; Al112 7.16 6.24 11.72; O114 1.60 6.70 12.66; O116 6.03 5.11 12.60; O128 3.17 4.63 12.61; H136 6.41 4.84 13.45; Ge151 1.55 6.78 14.40; O152 1.26 8.45 14.89; H153 3.92 5.24 12.67; O155 0.26 5.73 14.97; O158 3.08 6.28 15.14; H160 3.16 6.72 16.00", "saddle 1": "Al100 1.81 5.20 11.37; Al102 6.29 3.57 11.35; Al109 3.57 3.11 11.71; Al112 7.13 6.25 11.69; O114 1.76 6.55 12.71; O116 5.82 5.15 12.55; O128 3.39 4.72 12.56; H136 5.77 5.17 13.54; Ge151 2.89 5.82 14.00; O152 2.87 7.33 15.03; H153 4.67 5.11 12.42; O155 1.76 4.71 14.88; O158 4.52 5.35 14.76; H160 4.67 5.94 15.51", "saddle 2": "Al100 1.77 5.17 11.32; Al102 6.29 3.63 11.42; Al109 3.58 3.12 11.73; Al112 7.18 6.24 11.71; O114 1.66 6.63 12.73; O116 6.04 5.14 12.59; O128 3.21 4.65 12.64; H136 5.80 4.73 14.29; Ge151 2.57 5.67 13.90; O152 3.47 6.65 15.09; H153 5.14 5.50 12.51; O155 1.59 4.65 14.98; O158 5.36 4.36 15.09; H160 5.06 5.14 15.58", "the path's end": "Al100 1.77 5.17 11.32; Al102 6.29 3.63 11.42; Al109 3.59 3.11 11.74; Al112 7.18 6.24 11.72; O114 1.67 6.64 12.75; O116 6.06 5.13 12.60; O128 3.21 4.63 12.66; H136 6.17 4.43 14.28; Ge151 2.61 5.70 13.88; O152 3.78 6.40 15.02; H153 5.16 5.49 12.59; O155 1.45 4.94 15.02; O158 5.76 4.05 15.08; H160 5.18 4.77 15.35"}, "notes_on_the_results": {"doubts": ["By intermediate 2, O128–H153 parted too. The equation doesn't show that, and the energies include it."]}, "run_times": ["search for the lowest product with the learned potential PET-MAD and D3(BJ), 5 runs (159 to 162 atoms): 450 to 815 s each on 16 vCPUs (AMD EPYC, Intel Xeon).", "first guesses at the step's saddles with the learned potential PET-MAD and D3(BJ), 5 runs (159 to 162 atoms): 488 to 816 s each on 16 vCPUs (AMD EPYC, Intel Xeon).", "relaxations with a learned potential, and not DFT, 5 runs (157 to 160 atoms): 26 to 50 s each on one shared H100.", "checks of the proposed structures with the learned potential PET-MAD and D3(BJ), 6 runs (159 to 162 atoms): 34 to 381 s each on 8 vCPUs (AMD EPYC, Intel Xeon).", "r²SCAN+rVV10 relaxation in VASP, with the learned potential PET-MAD choosing the steps, 32 runs (154 to 160 atoms): 304 to 1,562 s each on 32 vCPUs (AMD EPYC, Intel Xeon).", "r²SCAN+rVV10 single point in VASP, after a rough start in RPBE, 38 runs (154 to 160 atoms): 204 to 830 s each on 32 vCPUs (AMD EPYC, Intel Xeon).", "r²SCAN+rVV10 relaxation of a molecule in VASP, with the learned potential PET-MAD choosing the steps, 3 runs (3 to 5 atoms): 92 to 146 s each on 8 vCPUs (AMD EPYC, Intel Xeon).", "r²SCAN+rVV10 single point of a molecule in VASP, after a rough start in RPBE, 3 runs (3 to 5 atoms): 86 to 190 s each on 8 vCPUs (AMD EPYC, Intel Xeon).", "relaxations with the learned potential PET-MAD and D3(BJ), 5 runs (157 to 160 atoms): 207 to 307 s each on 16 vCPUs (AMD EPYC, Intel Xeon).", "search for the step's paths with the learned potential PET-MAD and D3(BJ) (160 atoms): 4,572 s on 16 vCPUs (Intel Xeon).", "searches for saddles and their ends with a learned potential, and not DFT, 3 runs (160 atoms): 18 to 244 s each on one shared H100.", "turning groups about their bonds, with no energies: 3 s on 4 vCPUs (Intel Xeon).", "r²SCAN+rVV10 search for saddles and their ends in VASP, with the learned potential PET-MAD choosing the steps (160 atoms): 10,955 s on 32 vCPUs (AMD EPYC).", "rev-vdW-DF2 single point in VASP, after a rough start in RPBE, 7 runs (157 to 160 atoms): 223 to 447 s each on 16 vCPUs (AMD EPYC, Intel Xeon).", "RPBE single point in VASP, after a rough start in RPBE, 7 runs (157 to 160 atoms): 206 to 471 s each on 16 vCPUs (AMD EPYC, Intel Xeon).", "HSE06-D3(BJ) single point in VASP, after a rough start in RPBE, 7 runs (157 to 160 atoms): 645 to 1,346 s each on 32 vCPUs (AMD EPYC, Intel Xeon).", "rev-vdW-DF2 single point of a molecule in VASP, after a rough start in RPBE (3 atoms): 29 s on 8 vCPUs (AMD EPYC).", "RPBE single point of a molecule in VASP, after a rough start in RPBE (3 atoms): 14 s on 8 vCPUs (AMD EPYC).", "HSE06-D3(BJ) single point of a molecule in VASP, after a rough start in RPBE (3 atoms): 22 s on 8 vCPUs (AMD EPYC).", "r²SCAN+rVV10 force constants by finite differences in VASP, 6 runs (157 to 160 atoms): 5,404 to 10,680 s each on 32 vCPUs (AMD EPYC, Intel Xeon).", "r²SCAN+rVV10 force constants by finite differences in VASP (3 atoms): 309 s on 8 vCPUs (AMD EPYC)."]}